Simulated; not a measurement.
{"formula": "CaGa2As2", "space_group": "P2/m", "property": "Bader charges", "method": {"name": "r²SCAN, with Bader's analysis of the density", "program": "our DFT code", "known_error": "In our tests on over 100 crystals, our DFT code's and VASP's mean charges of an element differed by 0.01 e in the median, and by about 0.3 e at most, in perchlorates, where our DFT code's match a calculation with all the electrons."}, "notes": ["Sites are numbered by element in the order of the structure's list, and are given only where an element's atoms differ by 0.05 e or more.", "A Bader charge is not an oxidation state: in a salt it's usually smaller, and in an alloy it also counts how the atoms share the space.", "Our own script averages the atoms' charges, and gives any maximum of the density on a bond between two like atoms of a non-metal or metalloid to those atoms."], "caution": "The crystal's structure or ground state is in some doubt; see the notes after the results.", "values": {"mean_charges_e": {"Ca": 1.45, "Ga": 0.52, "As": -1.24}, "charges_of_unlike_sites_e": {"Ga1": 0.51, "Ga2": 0.56, "Ga3": 0.51, "Ga4": 0.5}, "mean_basin_volumes_Å3": {"Ca": 14.4, "Ga": 18.2, "As": 31.7}}, "structure": {"cell": {"a": 9.377, "b": 3.984, "c": 12.282, "beta": 95.42}, "sites": [["Ca", "1a", 0, 0, 0], ["Ca", "1g", 0.5, 0, 0.5], ["Ca", "2n", 0.2041, 0.5, 0.2739], ["Ga", "2m", 0.1095, 0, 0.5618], ["Ga", "2m", 0.3969, 0, 0.0544], ["Ga", "2n", 0.1899, 0.5, 0.8229], ["Ga", "2n", 0.3942, 0.5, 0.7171], ["As", "2m", 0.0403, 0, 0.7568], ["As", "2m", 0.4435, 0, 0.2585], ["As", "2n", 0.2343, 0.5, 0.0263], ["As", "2n", 0.2644, 0.5, 0.5269]], "relaxed_in": "r²SCAN", "starting_structure": "a guess, made by putting other elements into another crystal's structure, and relaxing or resizing it with learned potentials"}, "ground_state": {"method": "r²SCAN", "program": "our DFT code", "energy_above_hull_meV_per_atom": 8, "magnetic_order": "none"}, "notes_on_the_results": {"notes": ["The remaining notes are on the crystal's structure and ground state.", "The crystal lies 8 meV per atom above another structure of this formula, one built by analogy with a form of CaGa₂P₂, in space group P6_3/mmc.", "Another structure of this formula, one from the Materials Project in space group R-3m, lies 6 meV per atom below the crystal.", "At its size, the gap in r²SCAN is typically 20 to 40% too narrow, by our tests, and can be under half the real one."]}, "run_times": {"this_property": ["Our DFT code, r²SCAN single point with Bader charges (20 atoms, 84 k-points): 19 s on 16 vCPUs (AMD EPYC)."]}}